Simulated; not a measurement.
{"material": "Fd-3m LuRh₂(100) on I4₁/amd YSi₂(001)", "family": "joints between two conductors", "design": {"substrate": "YSi2", "film": "LuRh2", "fit": 1}, "method": "One abrupt interface between two stoichiometric slabs in vacuum, at 0 K, with the film strained to the substrate. Indices are on the axes of each space group's standard setting. Each crystal was relaxed beforehand in r²SCAN+rVV10 in VASP. The learned potential PET-MAD ranked its faces and endings, and with D3 chose the arrangement, and but for magnetic metals and some other magnets set the film's thinning and inner displacements and each slab's far face, which DFT holds as they are. r²SCAN+rVV10 in our DFT code (PAW, 480 eV, dipole correction) relaxed up to 6 Å on each side of the interface, and the same atoms of each slab alone, for up to three pairs of endings. The values are those of the pair with the highest work of separation less the cost of its two cuts, which is the potential's less what the bare slabs gain in DFT.", "check_against_measurements": {"summary": "The works were compared with published values for 30 pairs. The 6 pairs of solid elements, whose values rest on estimated surface energies, were 0.27 J/m² off (root mean square), but the 24 of a metal on a carbide, nitride or boride, mostly measured as liquid drops and then raised by 28% (the median by which the solid metals' calculated surface energies exceed their liquids' measured surface tensions), were 1.3 J/m² too high on average, and their differences hardly beat predicting none (1.15 against 1.26 J/m²). The work functions of 41 faces, nearly all of elements, were 0.31 eV off, and 0.11 eV too low on average. Works between other compounds, and the distance, are unchecked. About a fifth of the library was added after this comparison: most of its magnets, ordered alloys and semimetals, every crystal of over 24 atoms, and those with Pr, Nd or a noble gas.", "properties": {"work of separation": {"bar": "missed, with an error in a change of 1.18 J/m², against a bar of 0.45 and 1.44 for predicting no change", "least_change_taken_as_resolved": "1.45 J/m²"}, "contact potential": {"bar": "missed, with an error in a change of 0.41 eV, against a bar of 0.30 and 0.82 for predicting no change", "least_change_taken_as_resolved": "0.45 eV"}}}, "known_limit": "Where our DFT code holds a lanthanide's 4f shell in the core, it uses pslibrary's PAW files with an added f projector. That projector was set by agreement with VASP, so a repeat in VASP isn't wholly independent.", "warnings": ["The 4f electrons of Lu are held in the core, as for a trivalent atom, by pslibrary's PAW files with an added f projector that was set by agreement with VASP.", "Nothing tests how far the two crystals would react in time, or whether this interface could be grown. Other faces, endings or oxygen contents can give very different values."], "caution": "Some of these results are doubtful; see the notes after them.", "substrate": {"formula": "YSi2", "space_group": "I4_1/amd", "lattice_lengths_A": [3.953, 3.953, 14.593], "face": "(001)", "cells_in_the_ending": 1, "outer_planes_before_relaxing": "Si, Y at 1.2 Å, Si at 2.4 Å", "on_the_relaxed_bare_face": "each element's outermost atom lies at a depth of 0.0 Å for Si and 1.1 Å for Y", "bare_work_function_eV": 4.5}, "film": {"formula": "LuRh2", "space_group": "Fd-3m", "lattice_lengths_A": [7.389, 7.389, 7.389], "face": "(100)", "cells_in_the_ending": 1, "outer_planes_before_relaxing": "Rh, Lu at 0.9 Å, Rh₂ at 1.8 Å, Lu at 2.8 Å (the cut goes through a plane of Rh₂, and leaves it partly filled, with Rh)", "on_the_relaxed_bare_face": "each element's outermost atom lies at a depth of 0.0 Å for Rh and 0.6 Å for Lu", "note": "The lattice lengths are the unstrained crystal's, and the bare levels the strained film's.", "bare_work_function_eV": 3.99}, "fit": "5 cells of LuRh₂(100) on 9 of YSi₂(001), with [01-3] along [010], in 140.6 Å² and 213 atoms; the film is strained by +1.5% and +1.5% in the plane and −1.6% along its normal", "values": {"work_of_separation_J_per_m2": 4.13, "shortest_distance_across_A": 2.29, "contact_potential_eV": -0.51}, "standard_errors": {"work_of_separation_J_per_m2": 0.1, "contact_potential_eV": 0.24, "shortest_distance_across_A": 0.02}, "definitions": {"work_of_separation_J_per_m2": "The energy to part the interface into two relaxed slabs, with the film still strained.", "shortest_distance_across_A": "The shortest distance between an atom of the substrate and one of the film.", "contact_potential_eV": "The film's work function less the substrate's, on the bare faces that join.", "standard_errors": "Rough allowances for tied endings, a field in a slab, charge in r²SCAN's bands or a semimetal's gap on the k-mesh. They aren't statistical, and leave out the method's own error."}, "search": ["the learned potential PET-MAD, with D3's dispersion, relaxed 48 placings of 3 pairs of endings, and has a work of separation of 4.28 J/m² for this one", "YSi₂ ends, before relaxing and in one cell of its face, in Si, Y at 1.2 Å, Si at 2.4 Å", "LuRh₂ ends, before relaxing and in one cell of its face, in Rh, Lu at 0.9 Å, Rh₂ at 1.8 Å, Lu at 2.8 Å (the cut goes through a plane of Rh₂, and leaves it partly filled, with Rh)"], "other_endings": ["in the same DFT with LuRh₂ ending in Rh₂, Lu at 0.9 Å, Rh₂ at 1.8 Å, Lu at 2.8 Å, which ranks 0.12 J/m² behind: contact potential −0.03 eV and work of separation 3.94 J/m², with a bare work function of 4.47 eV for LuRh₂ and Rh–Si nearest across (its joined cell's furthest atom, of Si, moved 2.45 Å; less sure, for a rearranged joined cell and the start of a reaction or of mixing)", "in the same DFT with LuRh₂ ending in Lu, Rh₂ at 0.9 Å, Lu at 1.8 Å, Rh₂ at 2.8 Å, which ranks 0.85 J/m² behind: contact potential −1.04 eV and work of separation 3.22 J/m², with a bare work function of 3.47 eV for LuRh₂ and Rh–Si nearest across (its joined cell's furthest atom, of Si, moved 2.09 Å; less sure, for a rearranged joined cell)", "another pair of endings ties with the first, in this ranking or in the potential's alone, so its values could have come first"], "bonding": "shortest distance across 2.29 Å (Rh–Si, the film's atom first); contacts within 1.17 times their covalent radii and 0.7 Å of both atoms' shortest: Rh–Si 23.5 per nm² at 2.29–2.85 Å, Rh–Y 2.8 per nm² at 2.81–2.98 Å, Lu–Si 11.4 per nm² at 2.81–3.09 Å, Lu–Y 2.8 per nm² at 3.48–3.61 Å", "structure": {"cell_A": [[11.858, 0.0, 0.0], [0.0, 11.858, 0.0], [0.0, 0.0, 40.32]], "symbols": "Si Y Si Si Y Si Si Y Si Si Y Si Si Y Si Si Y Si Si Y Si Si Y Si Si Y Si Si Y Si Si Y Si Si Y Si Si Y Si Si Y Si Si Y Si Si Y Si Si Y Si Si Y Si Si Y Si Si Y Si Si Y Si Si Y Si Si Y Si Si Y Si Si Y Si Si Y Si Si Y Si Si Y Si Si Y Si Si Y Si Si Y Si Si Y Si Si Y Si Si Y Si Si Y Si Si Y Si Rh Lu Rh Rh Lu Rh Rh Lu Rh Rh Lu Rh Rh Lu Rh Rh Lu Rh Rh Lu Rh Rh Lu Rh Rh Lu Rh Rh Lu Rh Rh Lu Rh Rh Lu Rh Rh Lu Rh Rh Lu Rh Rh Lu Rh Rh Lu Rh Rh Lu Rh Rh Lu Rh Rh Lu Rh Rh Lu Rh Rh Lu Rh Rh Lu Rh Rh Lu Rh Rh Lu Rh Rh Lu Rh Rh Lu Rh Rh Lu Rh Rh Lu Rh Rh Lu Rh Rh Lu Rh Rh Lu Rh Rh Lu Rh Rh Lu Rh Rh Lu Rh Rh Lu Rh", "substrate_atoms": 108, "positions_from_the_learned_potential_A": [[1.98, 11.85, 7.09], [0.0, 1.97, 8.19], [1.98, 11.85, 9.38], [1.98, 1.97, 10.63], [11.86, 11.86, 11.82], [1.98, 1.98, 12.94], [0.0, 1.98, 14.19], [1.99, 0.02, 15.34], [0.06, 2.21, 16.57], [0.01, 0.02, 17.68], [2.03, 1.81, 18.75], [3.79, 5.7, 20.74], [1.98, 3.95, 7.09], [0.0, 5.93, 8.19], [1.98, 3.95, 9.38], [1.98, 5.93, 10.63], [11.86, 3.95, 11.82], [1.98, 5.93, 12.94], [0.0, 5.93, 14.19], [2.02, 3.96, 15.29], [11.85, 5.74, 16.57], [0.14, 3.86, 19.28], [1.91, 6.05, 18.75], [2.44, 10.66, 21.18], [1.98, 7.9, 7.09], [0.0, 9.88, 8.19], [1.98, 7.9, 9.38], [1.98, 9.88, 10.63], [11.86, 7.9, 11.82], [1.98, 9.88, 12.94], [0.0, 9.88, 14.19], [1.98, 7.88, 15.34], [11.79, 9.88, 16.46], [11.8, 7.88, 17.69], [1.94, 9.83, 18.5], [3.8, 1.25, 21.12], [5.93, 11.85, 7.09], [3.96, 1.97, 8.19], [5.93, 11.85, 9.38], [5.93, 1.97, 10.63], [3.95, 11.86, 11.82], [5.93, 1.98, 12.94], [3.95, 1.98, 14.19], [5.94, 11.85, 15.3], [4.0, 2.01, 16.55], [4.02, 11.84, 17.82], [6.02, 1.99, 18.7], [6.1, 6.18, 21.38], [5.93, 3.95, 7.09], [3.96, 5.93, 8.19], [5.93, 3.95, 9.38], [5.93, 5.93, 10.63], [3.95, 3.95, 11.82], [5.93, 5.93, 12.94], [3.95, 5.93, 14.19], [5.93, 3.98, 15.35], [3.93, 5.87, 16.56], [3.9, 3.9, 18.08], [5.9, 5.88, 18.65], [8.28, 10.64, 21.13], [5.93, 7.9, 7.09], [3.96, 9.88, 8.19], [5.93, 7.9, 9.38], [5.93, 9.88, 10.63], [3.95, 7.9, 11.82], [5.93, 9.88, 12.94], [3.95, 9.88, 14.19], [5.91, 7.89, 15.34], [4.04, 9.88, 16.51], [4.01, 7.94, 17.86], [5.95, 10.03, 19.05], [8.19, 3.2, 20.73], [9.88, 11.85, 7.09], [7.91, 1.97, 8.19], [9.88, 11.85, 9.38], [9.89, 1.97, 10.63], [7.91, 11.86, 11.82], [9.88, 1.98, 12.94], [7.91, 1.98, 14.19], [9.87, 0.01, 15.34], [7.87, 1.98, 16.47], [7.88, 11.83, 17.74], [9.88, 1.97, 18.52], [11.78, 5.85, 21.09], [9.88, 3.95, 7.09], [7.91, 5.93, 8.19], [9.88, 3.95, 9.38], [9.89, 5.93, 10.63], [7.91, 3.95, 11.82], [9.88, 5.93, 12.94], [7.91, 5.93, 14.19], [9.86, 3.96, 15.27], [7.9, 6.06, 16.55], [7.94, 3.99, 17.74], [9.92, 5.92, 18.72], [10.65, 8.04, 20.75], [9.88, 7.9, 7.09], [7.91, 9.88, 8.19], [9.88, 7.9, 9.38], [9.89, 9.88, 10.63], [7.91, 7.9, 11.82], [9.88, 9.88, 12.94], [7.91, 9.88, 14.19], [9.88, 7.89, 15.32], [7.84, 9.78, 16.57], [7.84, 7.93, 18.13], [9.86, 9.91, 18.73], [11.75, 1.65, 20.73], [8.23, 0.36, 33.23], [10.09, 2.39, 32.64], [7.11, 2.34, 31.8], [5.97, 0.05, 31.8], [8.98, 11.83, 30.81], [6.52, 4.17, 30.03], [8.88, 3.0, 30.02], [6.57, 1.19, 29.11], [8.3, 10.7, 28.18], [9.49, 1.21, 28.18], [7.71, 3.58, 27.27], [7.73, 0.66, 26.33], [5.31, 1.7, 26.39], [10.07, 2.39, 25.59], [6.93, 2.49, 24.56], [5.99, 11.81, 24.5], [4.2, 2.51, 23.72], [6.65, 4.07, 22.28], [8.89, 2.83, 22.99], [6.55, 1.09, 21.99], [4.39, 3.4, 20.53], [3.49, 2.73, 33.23], [5.34, 4.76, 32.64], [2.37, 4.71, 31.8], [1.23, 2.42, 31.8], [4.24, 2.35, 30.81], [1.77, 6.54, 30.03], [4.13, 5.37, 30.02], [1.82, 3.56, 29.11], [3.56, 1.21, 28.18], [4.74, 3.58, 28.18], [2.97, 5.95, 27.27], [3.0, 3.02, 26.34], [0.62, 4.11, 26.36], [5.37, 4.82, 25.53], [2.35, 4.81, 24.49], [1.31, 2.33, 24.49], [11.28, 4.68, 23.8], [1.99, 6.41, 22.23], [4.39, 5.34, 22.91], [1.83, 3.66, 21.8], [10.49, 3.78, 21.07], [5.86, 7.47, 33.23], [7.72, 9.5, 32.64], [4.74, 9.45, 31.8], [3.6, 7.17, 31.8], [6.61, 7.09, 30.81], [4.15, 11.29, 30.03], [6.51, 10.11, 30.02], [4.2, 8.3, 29.11], [5.93, 5.95, 28.18], [7.12, 8.32, 28.18], [5.34, 10.7, 27.27], [5.32, 7.75, 26.36], [3.0, 8.91, 26.37], [7.76, 9.58, 25.52], [4.75, 9.53, 24.48], [3.51, 7.16, 24.48], [1.8, 9.35, 23.73], [4.19, 11.28, 22.56], [6.56, 10.03, 22.55], [4.22, 8.38, 21.7], [1.21, 8.72, 21.0], [1.12, 9.84, 33.23], [2.97, 0.02, 32.64], [11.86, 11.82, 31.8], [10.72, 9.54, 31.8], [1.87, 9.46, 30.81], [11.26, 1.8, 30.03], [1.76, 0.62, 30.02], [11.31, 10.67, 29.11], [1.19, 8.33, 28.18], [2.37, 10.7, 28.18], [0.59, 1.21, 27.27], [0.61, 10.07, 26.35], [10.15, 11.3, 26.35], [2.99, 0.01, 25.36], [0.18, 11.82, 24.48], [10.68, 9.49, 24.51], [8.99, 0.01, 23.79], [11.2, 1.84, 22.95], [1.71, 0.8, 22.12], [11.34, 10.75, 21.89], [9.36, 0.9, 21.03], [10.6, 5.1, 33.23], [0.6, 7.13, 32.64], [9.48, 7.08, 31.8], [8.34, 4.8, 31.8], [11.35, 4.72, 30.81], [8.89, 8.92, 30.03], [11.25, 7.74, 30.02], [8.94, 5.93, 29.11], [10.67, 3.58, 28.18], [0.0, 5.95, 28.18], [10.08, 8.33, 27.27], [10.06, 5.33, 26.33], [7.73, 6.56, 26.41], [0.61, 7.07, 25.54], [9.45, 7.2, 24.58], [8.19, 4.79, 24.53], [6.56, 7.32, 23.84], [9.14, 8.88, 22.46], [11.44, 7.48, 22.9], [8.89, 5.94, 22.04], [7.37, 8.0, 20.5]], "relaxed_positions_A": [[1.98, 11.85, 7.09], [0.0, 1.97, 8.19], [1.98, 11.85, 9.38], [1.98, 1.97, 10.63], [11.86, 11.86, 11.82], [1.98, 1.98, 12.94], [0.0, 1.98, 14.19], [1.99, 0.02, 15.3], [0.04, 2.22, 16.57], [-0.01, 0.03, 17.69], [2.02, 1.8, 18.79], [3.82, 5.55, 20.74], [1.98, 3.95, 7.09], [0.0, 5.93, 8.19], [1.98, 3.95, 9.38], [1.98, 5.93, 10.63], [11.86, 3.95, 11.82], [1.98, 5.93, 12.94], [0.0, 5.93, 14.19], [1.99, 3.96, 15.23], [11.86, 5.73, 16.54], [0.13, 3.9, 19.28], [1.88, 6.14, 18.76], [2.55, 10.71, 21.23], [1.98, 7.9, 7.09], [0.0, 9.88, 8.19], [1.98, 7.9, 9.38], [1.98, 9.88, 10.63], [11.86, 7.9, 11.82], [1.98, 9.88, 12.94], [0.0, 9.88, 14.19], [1.97, 7.9, 15.3], [11.79, 9.9, 16.46], [11.78, 7.9, 17.67], [1.93, 9.85, 18.54], [3.84, 1.11, 21.17], [5.93, 11.85, 7.09], [3.96, 1.97, 8.19], [5.93, 11.85, 9.38], [5.93, 1.97, 10.63], [3.95, 11.86, 11.82], [5.93, 1.98, 12.94], [3.95, 1.98, 14.19], [5.93, 11.86, 15.29], [3.94, 2.19, 16.6], [3.99, 11.9, 17.74], [5.99, 2.02, 18.69], [6.09, 6.06, 21.36], [5.93, 3.95, 7.09], [3.96, 5.93, 8.19], [5.93, 3.95, 9.38], [5.93, 5.93, 10.63], [3.95, 3.95, 11.82], [5.93, 5.93, 12.94], [3.95, 5.93, 14.19], [5.94, 3.97, 15.3], [3.89, 5.77, 16.56], [3.83, 3.99, 18.69], [5.89, 5.92, 18.59], [8.26, 10.62, 21.19], [5.93, 7.9, 7.09], [3.96, 9.88, 8.19], [5.93, 7.9, 9.38], [5.93, 9.88, 10.63], [3.95, 7.9, 11.82], [5.93, 9.88, 12.94], [3.95, 9.88, 14.19], [5.91, 7.91, 15.32], [4.0, 9.91, 16.5], [3.98, 7.94, 17.76], [5.91, 10.03, 18.97], [8.15, 3.22, 20.8], [9.88, 11.85, 7.09], [7.91, 1.97, 8.19], [9.88, 11.85, 9.38], [9.89, 1.97, 10.63], [7.91, 11.86, 11.82], [9.88, 1.98, 12.94], [7.91, 1.98, 14.19], [9.85, 0.01, 15.3], [7.87, 1.98, 16.47], [7.86, 11.83, 17.74], [9.84, 1.97, 18.55], [11.78, 5.81, 21.1], [9.88, 3.95, 7.09], [7.91, 5.93, 8.19], [9.88, 3.95, 9.38], [9.89, 5.93, 10.63], [7.91, 3.95, 11.82], [9.88, 5.93, 12.94], [7.91, 5.93, 14.19], [9.85, 3.96, 15.28], [7.91, 6.11, 16.55], [7.92, 4.01, 17.73], [9.91, 5.91, 18.69], [10.76, 8.05, 20.77], [9.88, 7.9, 7.09], [7.91, 9.88, 8.19], [9.88, 7.9, 9.38], [9.89, 9.88, 10.63], [7.91, 7.9, 11.82], [9.88, 9.88, 12.94], [7.91, 9.88, 14.19], [9.86, 7.91, 15.29], [7.85, 9.76, 16.61], [7.84, 7.94, 18.3], [9.86, 9.95, 18.74], [11.74, 1.64, 20.8], [8.26, 0.32, 33.28], [10.12, 2.35, 32.69], [7.14, 2.3, 31.86], [6.0, 0.02, 31.86], [9.01, 11.8, 30.87], [6.55, 4.14, 30.08], [8.91, 2.96, 30.07], [6.6, 1.15, 29.17], [8.33, 10.66, 28.23], [9.52, 1.17, 28.23], [7.74, 3.54, 27.32], [7.76, 0.61, 26.41], [5.36, 1.66, 26.48], [10.11, 2.37, 25.65], [6.98, 2.46, 24.68], [6.05, 11.8, 24.59], [4.23, 2.46, 23.81], [6.71, 4.11, 22.5], [8.9, 2.81, 23.05], [6.59, 1.09, 22.08], [4.58, 3.26, 20.92], [3.52, 2.69, 33.28], [5.37, 4.72, 32.69], [2.4, 4.67, 31.86], [1.26, 2.39, 31.86], [4.27, 2.31, 30.87], [1.8, 6.51, 30.08], [4.16, 5.33, 30.07], [1.85, 3.52, 29.17], [3.59, 1.17, 28.23], [4.77, 3.54, 28.23], [2.99, 5.92, 27.32], [3.04, 3.0, 26.42], [0.65, 4.09, 26.41], [5.41, 4.79, 25.56], [2.37, 4.76, 24.55], [1.35, 2.31, 24.57], [11.3, 4.62, 23.8], [1.99, 6.35, 22.2], [4.39, 5.37, 22.97], [1.88, 3.61, 21.84], [10.48, 3.74, 21.09], [5.89, 7.43, 33.28], [7.75, 9.46, 32.69], [4.77, 9.41, 31.86], [3.63, 7.13, 31.86], [6.64, 7.05, 30.87], [4.18, 11.25, 30.08], [6.53, 10.07, 30.07], [4.23, 8.27, 29.17], [5.96, 5.92, 28.23], [7.14, 8.29, 28.23], [5.37, 10.66, 27.32], [5.35, 7.66, 26.4], [3.03, 8.87, 26.47], [7.79, 9.53, 25.54], [4.79, 9.47, 24.6], [3.48, 7.17, 24.55], [1.82, 9.34, 23.77], [4.23, 11.24, 22.72], [6.6, 10.01, 22.68], [4.26, 8.33, 21.8], [1.31, 8.78, 21.08], [1.14, 9.8, 33.28], [3.0, -0.02, 32.69], [11.89, 11.79, 31.86], [10.74, 9.5, 31.86], [1.89, 9.43, 30.87], [11.29, 1.76, 30.08], [1.79, 0.59, 30.07], [11.34, 10.64, 29.17], [1.22, 8.29, 28.23], [2.4, 10.66, 28.23], [0.62, 1.17, 27.32], [0.64, 10.02, 26.42], [10.18, 11.25, 26.4], [3.0, -0.02, 25.42], [0.2, 11.79, 24.57], [10.74, 9.46, 24.57], [9.02, 0.01, 23.83], [11.24, 1.8, 23.03], [1.72, 0.79, 22.23], [11.35, 10.73, 21.94], [9.41, 0.87, 21.1], [10.63, 5.06, 33.28], [0.63, 7.09, 32.69], [9.51, 7.04, 31.86], [8.37, 4.76, 31.86], [11.38, 4.68, 30.87], [8.92, 8.88, 30.08], [11.28, 7.7, 30.07], [8.97, 5.89, 29.17], [10.7, 3.54, 28.23], [0.03, 5.92, 28.23], [10.11, 8.29, 27.32], [10.12, 5.32, 26.38], [7.78, 6.52, 26.48], [0.64, 7.02, 25.56], [9.48, 7.15, 24.62], [8.28, 4.76, 24.62], [6.58, 7.27, 23.85], [9.2, 8.85, 22.49], [11.47, 7.47, 22.94], [8.92, 5.95, 22.03], [7.29, 7.99, 20.65]], "largest_force_eV_per_A": 0.029}, "notes_on_the_results": {"warnings": ["The joined cell has rearranged, moving an atom of Si in YSi₂ by 3.3 Å and an atom of Rh in LuRh₂ by 2.6 Å, and another search could end elsewhere.", "The crystals have begun to react or mix, and the values include that. These atoms have lost at least half of their shortest bonds to their own crystal, and are bonded to the other: 2 Si of YSi₂ (from Si to Rh)."]}, "run_times": ["structure search with the learned potential PET-MAD and D3 (213 atoms): 819 s on 16 vCPUs (AMD EPYC).", "r²SCAN+rVV10 relaxation of a slab in our DFT code, 7 runs (105 to 213 atoms): 1,370 to 3,653 s each on 16 vCPUs (AMD EPYC, Intel Xeon).", "r²SCAN+rVV10 single point of a slab in our DFT code, 3 runs (213 atoms): 1,389 to 2,331 s each on 60 vCPUs (AMD EPYC, Intel Xeon).", "r²SCAN+rVV10 relaxation of a slab in our DFT code (108 atoms): 52 s on 16 vCPUs (AMD EPYC).", "r²SCAN+rVV10 single point of a slab in our DFT code (108 atoms): 141 s on 16 vCPUs (AMD EPYC).", "r²SCAN+rVV10 single point of a slab in our DFT code, 3 runs (105 atoms): 797 to 833 s each on 16 vCPUs (AMD EPYC)."]}